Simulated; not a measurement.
{"formula": "La3Rh7Sn2", "space_group": "R-3m", "property": "Mössbauer parameters", "of": {"nucleus": "119Sn"}, "method": {"name": "r²SCAN", "program": "dft", "known_error": "In our tests its isomer shifts missed 27 measured ones by 0.12 mm/s on average, and its splittings were typically a quarter off, and too large for tin(II)."}, "notes": ["The parameters are for atoms at rest. Velocities are for the γ ray of 23.87 keV. The splitting has the sign of eQVzz, for the excited level's tabulated quadrupole moment Q of −132 mb (Stone, IAEA, INDC(NDS)-0833, 2021).", "The isomer shift is against CaSnO₃ or SnO₂, from the density at the nucleus by a straight line that is fitted to the measured shifts of 27 sites. How well it ranks similar crystals hasn't been tested.", "Spin–orbit coupling is left out, which can move the gradients at and beside Sn. In our tests it moved some heavy elements' by next to nothing, and Bi's in Bi₂Se₃ by over half."], "structure": {"cell": {"a": 5.661, "c": 25.157}, "sites": [["La", "3a", 0, 0, 0], ["La", "6c", 0, 0, 0.1396], ["Rh", "3b", 0, 0, 0.5], ["Rh", "18h", 0.1654, 0.8346, 0.4166], ["Sn", "6c", 0, 0, 0.3332]], "relaxed_in": "r²SCAN", "starting_structure": "a calculated one from the Alexandria database"}, "values": {"sites": {"Sn": {"isomer_shift_mm_per_s": 1.68, "quadrupole_splitting_mm_per_s": 1.29, "Vzz_1e21_V_per_m2": -15.6, "asymmetry": 0, "Vzz_axis": "along c"}}}, "ground_state": {"method": "r²SCAN", "program": "dft", "energy_above_hull_meV_per_atom": 85, "magnetic_order": "none"}, "notes_on_the_results": {"notes": ["By Löwdin's projections, Sn's valence shell holds 1.31 s and 2.68 p electrons, of which the p orbital along the axis of Vzz holds 0.99 electrons, and the two across it 0.84 each on average. These counts move charge from anions to cations, so they compare only between sites with like neighbours, and to about 0.03 electron. In our tests an imbalance of under 0.2 electron followed the gradient poorly. In a few test crystals an s electron was worth about +3.6 mm/s of shift, and a p electron −0.4."]}, "run_times": {"this_property": ["r²SCAN single point with electric field gradients (12 atoms, 864 k-points): 14 s on 16 vCPUs (AMD EPYC).", "r²SCAN single point with electric field gradients (12 atoms, 392 k-points): 24 s on 4 vCPUs (AMD EPYC).", "r²SCAN single point (12 atoms, 392 k-points): 33 s on 4 vCPUs (AMD EPYC).", "Together these used 7.5 vCPU-minutes."]}}